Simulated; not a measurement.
{"formula": "Sr2Np2O7", "space_group": "P2_1/m", "property": "effective masses", "method": {"name": "r²SCAN without spin–orbit coupling or phonons, as the bare bands' conductivity masses, averaged over each edge's carriers at 300 K", "program": "The DFT code and BoltzTraP2 26.3.1"}, "notes": ["A carrier's mass is the harmonic mean over directions.", "The distance to the next band is the least at one k-point, among the states within 0.1 eV of the edge.", "The moments are held in their order, which a real crystal may have lost at 300 K. Another order, even of nearly the same energy, can halve or double a heavy mass.", "Values are capped at 50 mₑ. A heavier mass is only rough, and the interpolation's noise can make it far too light.", "In reality an actinide's 5f bands are much changed by spin–orbit coupling and by correlation, which are left out, so the figures for any edge that is made of them are only a rough guide.", "The remaining notes are on the crystal's structure and ground state.", "A partly filled 5f shell has several states in r²SCAN, and a calculation can end in one that is up to 0.1 eV per atom above the lowest, with another gap and another ranking of the magnetic orders.", "The ground state's moments on neptunium are the spins alone, without the orbital moments that spin–orbit coupling brings. The real moments on neptunium, and their order, may be quite different, or they may vanish.", "r²SCAN puts the filled 5f levels of neptunium too high and the empty ones too low, so the real gap may be much wider than r²SCAN's, as it was by 1.5 to 2 eV in our tests of three dioxides.", "With spin–orbit coupling a gap in r²SCAN is usually too narrow, so it needn't be nearer the real one than the gap without.", "r²SCAN can choose the wrong magnetic order, or give one to a crystal that really has none."], "caution": "Some of these results are doubtful; see the notes after them.", "structure": {"cell": {"a": 6.566, "b": 8.005, "c": 6.935, "beta": 110.72}, "sites": [["Sr", "2a", 0, 0, 0], ["Sr", "2e", 0.0151, 0.25, 0.4837], ["Np", "2d", 0.5, 0, 0.5], ["Np", "2e", 0.4881, 0.25, 0.9652], ["O", "2e", 0.172, 0.25, 0.8668], ["O", "2e", 0.4348, 0.25, 0.6061], ["O", "2e", 0.8112, 0.25, 0.0879], ["O", "4f", 0.1762, 0.522, 0.3974], ["O", "4f", 0.4572, 0.0459, 0.1725]], "relaxed_in": "r²SCAN", "starting_structure": "a guess, made by putting other elements into another crystal's structure, and relaxing or resizing it with learned potentials"}, "values": {"electron_mass_mₑ": "over 50", "electron_masses_by_direction_mₑ": {"along b": 32, "along c": "over 50", "normal to the bc plane": "over 50"}, "electron_density_of_states_mass_mₑ": 19, "effective_density_of_conduction_states_at_300_K_per_cm3": 2.1e+21, "distance_to_the_next_conduction_band_of_its_spin_eV": 0.0, "hole_mass_mₑ": 10, "hole_masses_by_direction_mₑ": {"along b": 3.4, "along a": "over 50", "normal to the ab plane": "over 50"}, "hole_density_of_states_mass_mₑ": 10, "effective_density_of_valence_states_at_300_K_per_cm3": 8.4e+20, "distance_to_the_next_valence_band_of_its_spin_eV": 0.11}, "ground_state": {"method": "r²SCAN", "program": "dft", "energy_above_hull_meV_per_atom": 0, "magnetic_order": "antiferromagnetic"}, "notes_on_the_results": {"notes": ["Electrons: 32.4 mₑ along b, 59 along c and 760 normal to the bc plane, with a harmonic mean of 61. Their density-of-states mass, with all bands and valleys, is 19.0 mₑ. At the edge's own wavevector, the next band of its spin lies 0.04 eV higher. Among the states within 0.1 eV of the edge, that vertical distance falls to zero.", "Holes: 3.38 mₑ along b, over 230 along a and over 230 normal to the ab plane, with a harmonic mean of 10.0. Their density-of-states mass, with all bands and valleys, is 10.4 mₑ. At the edge's own wavevector, the next band of its spin lies 0.29 eV lower. Among the states within 0.1 eV of the edge, that vertical distance falls to about 0.11 eV.", "The gap of these bands, 0.93 eV, is well under HSE06's, 2.97, so their edges may be other states than the real ones, or have other shapes.", "The magnetic cell is twice as large as the crystal's primitive cell. That folds the bands, so the next band can be the same one, brought from another wavevector.", "The remaining notes are on the crystal's structure and ground state.", "The ground state's band edges weren't searched for again with spin–orbit coupling, so its gap with that may be too wide."], "on_the_method": {"known_error": "We have no test on magnets or on bands as narrow as its electrons' and holes', whose masses depend strongly on the functional, and whose real carriers often hop as small polarons."}}, "run_times": {"this_property": ["r²SCAN single point with band energies, 7 runs (44 atoms, 72 k-points, spin-polarised): from 6.5 min (bands at 32 k-points) to 12 min (bands at 160 k-points) on 16 vCPUs (Intel Xeon), summing to 65 min.", "BoltzTraP2, band interpolation and Boltzmann transport (44 atoms, 34 bands, 269 irreducible k-points): 8 s on 4 vCPUs (Intel Xeon).", "Together these used 17 vCPU-hours."]}}